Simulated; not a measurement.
{"formula": "Si3N4", "space_group": "P31c", "property": "point defect", "of": {"defect": "B on Si's site", "site": ["Si", "6c", 0.0863, 0.8329, 0.2921]}, "method": {"name": "HSE06 supercell at one k-point, with the atoms relaxed from where r²SCAN left them after a search in PBEsol, and corrected for its size", "program": "VASP 6.6.1, with our DFT code for the band gap and the permittivities, and pydefect 0.10.1 for the correction", "known_error": "Only two deep acceptors' levels were checked, which were 0.06 and 0.13 eV deeper than measured; it binds localised holes less deeply than our study in r²SCAN, by up to 2 eV in the widest gaps; those tests had no relaxation in the hybrid."}, "notes": ["Only the nearest neighbours are listed, so longer bonds may be left out. An element's sites are numbered in the order in which the structure lists them.", "The remaining notes are on the crystal's structure and ground state.", "The gap in r²SCAN is typically 20 to 30% too narrow, by our tests."], "caution": "Some of these results are doubtful; see the notes after them.", "structure": {"cell": {"a": 7.752, "c": 5.62}, "sites": [["Si", "6c", 0.082, 0.5125, 0], ["Si", "6c", 0.0863, 0.8329, 0.2921], ["N", "2a", 0, 0, 0.2927], ["N", "2b", "1/3", "2/3", 0.9444], ["N", "6c", 0.0034, 0.6852, 0.0386], ["N", "6c", 0.0455, 0.3902, 0.2727]], "relaxed_in": "r²SCAN", "starting_structure": "a calculated one from the Materials Project"}, "values": {"host_band_gap_eV": 6.13, "stable_charges": [0, -1], "further_charges_may_be_stable": true, "transition_levels": [{"charges": "0/-1", "above_valence_band_eV": 0.91, "below_conduction_band_eV": 5.22}], "capture_of_a_carrier": {"charge_before": 0, "captures": "electron", "zero_phonon_line_eV": 5.22, "relaxation_energy_eV": 0.83, "mean_phonon_energy_meV": 93, "huang_rhys_factor": 9.0, "classical_barrier_to_nonradiative_capture_eV": 5.76, "emission_peak_if_radiative_eV": 4.39, "emission_width_at_300_K_eV": 0.67}}, "ground_state": {"method": "r²SCAN", "program": "our DFT code", "energy_above_hull_meV_per_atom": 0, "magnetic_order": "none"}, "notes_on_the_results": {"notes": ["Charges from +1 to −1 were calculated, in a supercell of 84 atoms whose images lie 9.6 Å apart. There, at one mean-value k-point, away from Γ, VASP relaxed 32 defect structures with PBEsol, and then, with r²SCAN, the best at each charge that the defect held. A relaxation stops, often at its first step in the second functional, once it is predicted to gain under 4 meV more in the first or 8 meV in the second, and that gain is counted. One that runs out of steps may have up to 50 meV left. The size correction (after Kumagai and Oba) uses a static permittivity of 7.6 to 7.8 by axis. Each of two sites of Si had its own search through the charges. The numbers here are for the site Si2, on which the defect costs least in r²SCAN, to within 0.05 eV, at a charge of 0.", "VASP then relaxed the perfect cell and four of the defect's structures in HSE06, on the same lattice. The perfect cell's atoms moved by up to 0.01 Å, which gained 0.00 eV, and the defect's structures were given the same moves beforehand. The valence-band top is the perfect cell's highest level, moved by r²SCAN's step from its k-point to the true top, and the gap of 6.1 eV is HSE06's by our DFT code.", "The study in r²SCAN has these doubts. At a charge of +1 the second hole comes out 1.13 eV less deep than the first, but from plain r²SCAN, which tends to spread such carriers. So that charge may well lie lower, and its energy and levels aren't settled. By this method a hole also traps itself in the perfect crystal, by perhaps 0.29 eV, so no more than the rest of its depth binds it to the defect. The hybrid started only from its structures, so a level beside a charge of +1 isn't settled here either.", "With r²SCAN, VASP also ran the states that are stable or nearly so in a larger supercell, of 168 atoms whose images lie 13.4 Å apart, but at a charge of +1, a carrier that was held in the first cell didn't stay localised there. So they all keep the first cell's energies, of which that state's is less sure than usual.", "As the Fermi level rises through the gap, the defect's charge goes from 0 to −1. (0/−1) lies 0.91 eV above the valence-band top and 5.22 eV below the conduction-band bottom. No positive state was found to be stable in the gap (though the crossing (+1/0) lies only 0.08 eV inside the valence band).", "Counting from the valence-band top, the study from r²SCAN's energies, in the same gap, has (+1/0) unsettled at 0.14 eV; (0/−1) at 1.27 eV. That study's energy at a charge of 0 isn't plain r²SCAN's, whose self-interaction tends to spread a carrier. The trapped hole's energy is taken from its orbital, as calculated in the same structure without that carrier. Not all of that study's levels are settled.", "At a charge of −1, it has 4 N at 1.60 to 1.63 Å, where Si had 4 N at 1.73 Å. At a charge of 0, with one unpaired electron and 58% of the atoms' spin on one N, it has 4 N at 1.58 to 1.68 Å, where Si had 4 N at 1.73 Å.", "The defect's own relaxation in HSE06 gained 0.20 eV at +1, 0.01 eV at 0 and 0.00 eV at −1. With self-interaction taken out, the study in r²SCAN traps a hole 1.27 eV from the valence-band top, at a charge of 0. Methods can differ by half an eV or more on such a carrier, even on one structure.", "At a charge of 0 the defect can capture an electron from the conduction-band bottom, which frees 5.22 eV. The atoms then move, by 1.1 amu^½ Å in mass-weighted distance, and give 0.83 eV to phonons, so the emission peaks at 4.39 eV. Of that relaxation, 0.24 eV is the correction for the cell's size, mostly for the ions' polarisation beyond it. The motion and its forces are only those within the cell. By the forces that set off that motion, the phonons' mean energy is 93 meV, and so the Huang–Rhys factor is 9.0. That makes the band 0.66 eV wide at half its height in the cold, and 0.67 eV at 300 K. The two states' parabolas cross 5.8 eV up, which is the classical barrier to capture without light. Any error in HSE06's gap passes into these energies. Stiff modes rule the phonons' mean energy, so the Huang–Rhys factor is a lower bound. In our one test, HSE06 put the emission of C in GaN 0.6 eV too low.", "The levels on the other site are only for information, and are from r²SCAN's energies, counted from HSE06's valence-band top. On Si1 it costs 0.16 eV more in mid-gap, and has (0/−1) at 1.19 eV.", "HSE06 often makes so wide a gap too narrow, by a few tenths of an eV or, in the widest, by over 2 eV, so levels may lie further from one edge or both than is given, and one just inside the true gap may be missed.", "Another form of this crystal is 3 meV per atom lower, so this one may be unstable to a distortion that this supercell can't hold."]}, "run_times": {"this_property": ["Our DFT code, r²SCAN single point (28 atoms, 36 k-points): 8 s on 4 vCPUs (AMD EPYC).", "Our DFT code, HSE06 single point with band energies (28 atoms, 24 k-points, bands at 1 k-point): 51 s on 16 vCPUs (AMD EPYC).", "Our DFT code, r²SCAN single point with band energies (28 atoms, 80 k-points, bands at 4 k-points): 10 s on 4 vCPUs (AMD EPYC).", "Our DFT code, r²SCAN DFPT Γ-point phonons, permittivity and Born charges with their ground state (28 atoms, 36 k-points, 36-point k-mesh for the density and further k-points of its own for the field's response): 52 s on 16 vCPUs (AMD EPYC).", "pydefect, finite-size charge corrections, 48 runs: 2 to 4 s each on 4 vCPUs, summing to 1.7 min.", "Its runs, timed or not, include those on the perfect crystal, and the semilocal search for the defect's structures."]}}